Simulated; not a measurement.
{"formula": "La2CoGaO6", "space_group": "R-3", "property": "refractive index and optical absorption", "method": {"name": "r²SCAN+U by independent particles, moved to HSE06's gap, without excitons, local fields, phonons or spin–orbit coupling", "program": "dft"}, "notes": ["r²SCAN+U misplaces the f levels of La, so the transitions from or to them are unreliable.", "The onsets share the error of HSE06's gap. In our tests on eight compounds of Cr, Fe, Co or Ni without moments, HSE06's gap was always wider than the measured one, by 0.5 to 2.3 eV, about as much as it lay above plain r²SCAN's.", "Coordinates of k are in the reciprocal axes of the conventional cell.", "The remaining notes are on the crystal's structure and ground state.", "In a compound of low-spin Fe, Co or Ni without moments, the gap in r²SCAN+U can be too wide as well as too narrow."], "caution": "Some of these results are doubtful; see the notes after them.", "structure": {"cell": {"a": 5.466, "c": 13.174}, "sites": [["La", "6c", 0, 0, 0.2495], ["Co", "3a", 0, 0, 0], ["Ga", "3b", 0, 0, 0.5], ["O", "18f", 0.0041, 0.4488, 0.7493]], "relaxed_in": "r²SCAN+U (U = 2.3 eV on Co)", "starting_structure": "a calculated one from the Materials Project"}, "values": {"refractive_index_at_long_wavelengths": 2.21, "electronic_permittivity": 4.9, "refractive_index_at_589_nm": 2.28, "refractive_index_at_589_nm_by_polarisation": {"across c": 2.29, "along c": 2.25}, "birefringence_at_long_wavelengths": 0.039, "birefringence_at_589_nm": 0.042, "abbe_number": 25, "onset_of_direct_absorption_at_1_per_μm_eV": 4.0, "onset_above_band_gap_eV": 0.32, "onset_of_direct_absorption_at_10_per_μm_eV": 4.45, "direct_absorption_at_589_nm_per_μm": 0, "efficiency_of_an_ideal_solar_cell_0.5_μm_thick_by_direct_absorption_percent": 0.1}, "ground_state": {"method": "r²SCAN+U", "program": "dft", "energy_above_hull_meV_per_atom": 0, "magnetic_order": "none"}, "notes_on_the_results": {"notes": ["The shift to HSE06's gap, of 1.26 eV, is probably set by d or f levels. It would then be false for the other transitions, and this spectrum far from the real one.", "Every transition is moved up by 1.26 eV, which makes the least direct gap 3.68 eV, as in HSE06. That is also its band gap.", "The transition across r²SCAN+U's least direct gap, at the zone-boundary point k = (0, 0.5, 1), is forbidden or nearly so: its Kane energy 2|p|²/m is under 0.01 eV. No transition at that point up to 3.0 eV higher has a mean Kane energy of 1 eV.", "Direct absorption that is under 1 per μm, but can still matter in a thick piece, begins at the least direct gap of 3.68 eV.", "The polarisations' onsets lie close together: their spread, from where one reaches 1 per μm to where all do, is 0.06 eV.", "Up to 11 eV, the mean ε₂, smoothed, has peaks of 5.3 at 5.0 eV, 5.0 at 7.2 eV and 5.9 at 10.4 eV.", "If this gap lies between the filled and the empty d levels of Co, HSE06 may overstate it, since in pyrite it sets such levels over 1 eV farther apart than GW does (Zhang and Jiang, 2021, Front. Chem. 9, 747972). The onsets would then be too high, and the index too low."], "on_the_method": {"known_error": "In our test on pyrite, in which so large a shift was set by d levels, this method put the edge of absorption over 1 eV too high."}}, "run_times": {"this_property": ["HSE06 single point with band energies (10 atoms, 108 k-points, bands at 4 k-points): 20 s on 16 vCPUs (AMD EPYC).", "r²SCAN+U single point with independent-particle optics, 2 runs (10 atoms, 7×7×7 k-mesh): 22 s (1 k-point for the optics, 44 empty bands) and 3.3 min (56 empty bands) on 16 vCPUs (AMD EPYC).", "Together these used 65 vCPU-minutes."]}}